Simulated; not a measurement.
{"formula": "Mo3Ga", "space_group": "Pm-3n", "property": "surface energy and work function", "of": {"face": "(1 1 0)", "terminations": ["Ga, with Mo at 0.87 Å beneath it as cut", "Mo, with Mo at 0.87 Å and Mo at 1.75 Å beneath it as cut"]}, "method": {"name": "r²SCAN on a slab", "program": "dft", "known_error": "In our r²SCAN tests, work functions were 0.2 eV too low on average and up to 0.7 (37 faces of 16 crystals), and five elements' mean surface energies within 21% of measurement; compounds' are untested."}, "notes": ["The surface stress is rough: in our test on one face of a metal, it went from 0.8 to 1.9 N/m with the mesh and the thickness.", "The slab's two sides differ, so its energy and stress are their means, and any pair of numbers is in the order of the terminations.", "The slab is bare and stoichiometric. A learned potential (PET-OMat) chose its cut and starting positions, from which r²SCAN relaxed it, with its middle held. A reconstruction may have been missed, and no other thickness was tried."], "values": {"mean_surface_energy_J_per_m2": 2.86, "work_function_eV": [4.57, 3.86], "mean_tensile_surface_stress_averaged_over_directions_N_per_m": 3.7, "outer_atoms_move_out_from_slab_middle_A": [{"Ga": -0.13}, {"Mo": -0.11}]}, "structure": {"cell": {"a": 4.939}, "sites": [["Mo", "6c", 0.25, 0, 0.5], ["Ga", "2a", 0, 0, 0]], "relaxed_in": "r²SCAN", "starting_structure": "a measured one from the Crystallography Open Database", "slab": {"atoms": 24, "thickness_A": 10.5, "surface_cell": {"a": 4.94, "b": 6.98, "gamma": 90.0}}}, "ground_state": {"method": "r²SCAN", "program": "dft", "energy_above_hull_meV_per_atom": 0, "magnetic_order": "none"}, "notes_on_the_results": {"notes": ["The cut breaks 34.8 Mo–Ga (2.76 Å) and 29.0 Mo–Mo (2.47 to 3.02 Å) bonds per nm², for the two new faces together.", "Another cut of this face gives 2.81 J/m²."]}, "run_times": {"this_property": ["The learned potential PET-OMat, first guess at the structure, which DFT may not use (8 atoms): 7 s on 4 vCPUs (Intel Xeon).", "The learned potential PET-OMat, screening and relaxations of candidate slabs, 3 runs (at most 112 atoms): from 29 s (1 face) to 86 s (8 faces) on 16 vCPUs (Intel Xeon), summing to 2.8 min.", "r²SCAN relaxation in a fixed cell, 5 runs (cell with vacuum): from 35 s (24 atoms, 48 k-points, 5 steps) to 92 s (48 atoms, 30 k-points, 7 steps) on 16 vCPUs (AMD EPYC), summing to 4.9 min.", "r²SCAN single point, 6 runs: from 17 s (16 atoms, 896 k-points) to 53 s (48 atoms, 56 k-points, cell with vacuum) on 16 vCPUs (AMD EPYC), summing to 3.6 min.", "r²SCAN single point, 3 runs (8 atoms): from 28 s (1,694 k-points) to 1.9 min (1,848 k-points) on 4 vCPUs (AMD EPYC), summing to 3.3 min.", "Together these used 3.2 vCPU-hours.", "These runs were for 5 cuts of its faces together."]}}